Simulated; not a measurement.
{"formula": "Eu2As6O11", "space_group": "P1", "property": "electric field gradients and quadrupole couplings", "method": {"name": "r²SCAN", "program": "dft", "known_error": "In our tests on 74 crystals, none a known magnet or with a U, 83 quadrupole couplings lay typically 10% from the measured ones, but small ones can be far off, and in four salts with nearly degenerate d orbitals Fe's Mössbauer splittings were mostly 1.6 to 3 times too large."}, "notes": ["The gradients are for atoms at rest. Vzz is the tensor's principal value of largest size. A coupling is the size of eQVzz/h, for the isotope's tabulated quadrupole moment Q (Stone, IAEA, INDC(NDS)-0833, 2021). A site's number counts its element's sites in the structure's order.", "Spin–orbit coupling is left out, which can move the gradients at and beside Eu. In our tests it moved some heavy elements' by next to nothing, and Bi's in Bi₂Se₃ by over half.", "We haven't compared a gradient at Eu with measurement, so the known error doesn't cover it.", "The gradients are those of the magnetic state, whose order, uneven filling of the orbitals or slight distortion can give a site a gradient or an asymmetry that the structure's symmetry forbids. Where it makes a site's atoms differ, the largest is given. An NQR line leaves out the hyperfine field of that order, which would split it.", "The remaining notes are on the crystal's structure and ground state.", "r²SCAN can make the volume of a compound of divalent Eu 5% too small.", "r²SCAN puts europium's filled 4f states too high, so the real gap may be much wider than r²SCAN's.", "r²SCAN can choose the wrong magnetic order, or give one to a crystal that really has none."], "caution": "Some of these results are doubtful; see the notes after them.", "structure": {"cell": {"a": 5.195, "b": 6.857, "c": 8.93, "alpha": 69.66, "beta": 84.55, "gamma": 82.05}, "sites": [["Eu", "1a", 0, 0, 0], ["Eu", "1a", 0.4493, 0.624, 0.8461], ["As", "1a", 0.0391, 0.9189, 0.5451], ["As", "1a", 0.4713, 0.7034, 0.344], ["As", "1a", 0.4942, 0.1886, 0.2569], ["As", "1a", 0.5049, 0.1581, 0.7157], ["As", "1a", 0.9702, 0.4444, 0.1723], ["As", "1a", 0.9771, 0.4329, 0.6241], ["O", "1a", 0.0175, 0.6402, -0.0026], ["O", "1a", 0.1166, 0.9717, 0.7078], ["O", "1a", 0.1951, 0.7577, 0.2468], ["O", "1a", 0.2285, 0.2478, 0.1268], ["O", "1a", 0.2286, 0.3341, 0.7682], ["O", "1a", 0.3553, 0.77, 0.5252], ["O", "1a", 0.5146, 0.9607, 0.8956], ["O", "1a", 0.6283, 0.9469, 0.2356], ["O", "1a", 0.7098, 0.3382, 0.0995], ["O", "1a", 0.7299, 0.3157, 0.7703], ["O", "1a", 0.8851, 0.6768, 0.6583]], "relaxed_in": "r²SCAN", "starting_structure": "a guess, made by putting other elements into another crystal's structure, and relaxing or resizing it with learned potentials"}, "values": {"sites": {"Eu1": {"Vzz_1e21_V_per_m2": 7.39, "asymmetry": 0.9, "isotope": "151Eu", "quadrupole_coupling_size_MHz": 161, "highest_NQR_line_MHz": 43.4}, "Eu2": {"Vzz_1e21_V_per_m2": -12.5, "asymmetry": 0.93, "isotope": "151Eu", "quadrupole_coupling_size_MHz": 274, "highest_NQR_line_MHz": 73.3}, "As1": {"Vzz_1e21_V_per_m2": -29.9, "asymmetry": 0.37, "Vzz_axis": "at 39° to its shortest bond (to O)", "isotope": "75As", "quadrupole_coupling_size_MHz": 225, "highest_NQR_line_MHz": 115}, "As2": {"Vzz_1e21_V_per_m2": -33.4, "asymmetry": 0.31, "Vzz_axis": "at 33° to its shortest bond (to O)", "isotope": "75As", "quadrupole_coupling_size_MHz": 251, "highest_NQR_line_MHz": 128}, "As3": {"Vzz_1e21_V_per_m2": -26.2, "asymmetry": 0.11, "Vzz_axis": "at 55° to its shortest bond (to O)", "isotope": "75As", "quadrupole_coupling_size_MHz": 197, "highest_NQR_line_MHz": 98.6}, "As4": {"Vzz_1e21_V_per_m2": -34.0, "asymmetry": 0.38, "Vzz_axis": "at 30° to its shortest bond (to O)", "isotope": "75As", "quadrupole_coupling_size_MHz": 256, "highest_NQR_line_MHz": 131}, "As5": {"Vzz_1e21_V_per_m2": -33.8, "asymmetry": 0.21, "Vzz_axis": "at 29° to its shortest bond (to O)", "isotope": "75As", "quadrupole_coupling_size_MHz": 254, "highest_NQR_line_MHz": 128}, "As6": {"Vzz_1e21_V_per_m2": -26.3, "asymmetry": 0.07, "Vzz_axis": "at 54° to its shortest bond (to O)", "isotope": "75As", "quadrupole_coupling_size_MHz": 198, "highest_NQR_line_MHz": 99.1}, "O1": {"Vzz_1e21_V_per_m2": 9.35, "asymmetry": 0.32, "isotope": "17O", "quadrupole_coupling_size_MHz": 5.79, "highest_NQR_line_MHz": 1.7}, "O2": {"Vzz_1e21_V_per_m2": 9.21, "asymmetry": 0.24, "isotope": "17O", "quadrupole_coupling_size_MHz": 5.7, "highest_NQR_line_MHz": 1.69}, "O3": {"Vzz_1e21_V_per_m2": 9.35, "asymmetry": 0.15, "isotope": "17O", "quadrupole_coupling_size_MHz": 5.79, "highest_NQR_line_MHz": 1.73}, "O4": {"Vzz_1e21_V_per_m2": -8.8, "asymmetry": 0.99, "isotope": "17O", "quadrupole_coupling_size_MHz": 5.44, "highest_NQR_line_MHz": 1.44}, "O5": {"Vzz_1e21_V_per_m2": 9.13, "asymmetry": 0.97, "isotope": "17O", "quadrupole_coupling_size_MHz": 5.65, "highest_NQR_line_MHz": 1.5}, "O6": {"Vzz_1e21_V_per_m2": 10.7, "asymmetry": 0.61, "isotope": "17O", "quadrupole_coupling_size_MHz": 6.59, "highest_NQR_line_MHz": 1.86}, "O7": {"Vzz_1e21_V_per_m2": 9.86, "asymmetry": 0.17, "isotope": "17O", "quadrupole_coupling_size_MHz": 6.11, "highest_NQR_line_MHz": 1.82}, "O8": {"Vzz_1e21_V_per_m2": 11.0, "asymmetry": 0.9, "isotope": "17O", "quadrupole_coupling_size_MHz": 6.83, "highest_NQR_line_MHz": 1.84}, "O9": {"Vzz_1e21_V_per_m2": 8.59, "asymmetry": 0.85, "isotope": "17O", "quadrupole_coupling_size_MHz": 5.32, "highest_NQR_line_MHz": 1.44}, "O10": {"Vzz_1e21_V_per_m2": 9.34, "asymmetry": 0.79, "isotope": "17O", "quadrupole_coupling_size_MHz": 5.78, "highest_NQR_line_MHz": 1.58}, "O11": {"Vzz_1e21_V_per_m2": 11.3, "asymmetry": 0.79, "isotope": "17O", "quadrupole_coupling_size_MHz": 6.97, "highest_NQR_line_MHz": 1.91}}}, "ground_state": {"method": "r²SCAN", "program": "dft", "energy_above_hull_meV_per_atom": 46, "magnetic_order": "ferromagnetic", "kind_of_order_is_decided_in_this_method": false}, "notes_on_the_results": {"notes": ["By Löwdin's projections, As2's p orbital along the axis of Vzz holds 0.98 electrons, and the two across it 0.63 each on average; As4's p orbital along the axis of Vzz holds 0.97 electrons, and the two across it 0.62 each on average; As5's p orbital along the axis of Vzz holds 0.95 electrons, and the two across it 0.62 each on average. These counts move charge from anions to cations, so they compare only between sites with like neighbours, and to about 0.03 electron. In our tests such counts followed large changes of a gradient, but not always those of about 10%.", "Where the asymmetry is near 1, Vzz's sign and axis say little.", "The remaining notes are on the crystal's structure and ground state.", "The magnetic order is undecided, since the lowest states are too close to rank with confidence."]}, "run_times": {"this_property": ["r²SCAN single point with electric field gradients, 2 runs (19 atoms, spin-polarised): 6.1 min (300 k-points) and 8.2 min (648 k-points) on 16 vCPUs (Intel Xeon).", "r²SCAN single point (19 atoms, 360 k-points, spin-polarised): 6.9 min on 16 vCPUs (Intel Xeon).", "Together these used 5.6 vCPU-hours."]}}